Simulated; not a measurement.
{"formula": "EuIr2P2", "space_group": "P3_221", "property": "band gap and magnetic moments under pressure", "method": {"name": "r²SCAN, from cells of slightly less and more volume with the shape and atoms relaxed, at 0 K", "program": "dft", "known_error": "In our tests of r²SCAN on nine mostly stiff crystals without moments, the gap's dE/d ln V was on average 1.0 eV from the measured one and its dE/dP 7 meV per GPa, though a soft crystal's error per GPa can be many times that, and those tests say nothing of a magnet's slopes."}, "notes": ["The remaining notes are on the crystal's structure and ground state.", "r²SCAN can make the volume of a compound of divalent Eu 5% too small.", "r²SCAN puts europium's filled 4f states too high, so the real gap may be much wider than r²SCAN's.", "The ground state's band edges weren't searched for again with spin–orbit coupling, so its gap with that may be too wide. The ground state's two gaps alone don't show whether spin–orbit coupling has inverted the bands.", "With spin–orbit coupling a gap in r²SCAN is usually too narrow, unless the bands are inverted, so it needn't be nearer the real one than the gap without.", "r²SCAN can choose the wrong magnetic order, or give one to a crystal that really has none."], "caution": "Some of these results are doubtful; see the notes after them.", "values": {"gap_slope_with_pressure_meV_per_GPa": 3.4, "gap_slope_with_log_volume_eV": -0.51, "least_direct_gap_slope_with_log_volume_eV": -0.6, "log_moment_slope_with_log_volume": 0.0, "hydrostatic_bulk_modulus_GPa": 149}, "structure": {"cell": {"a": 6.679, "c": 7.08}, "sites": [["Eu", "3a", 0.3964, 0, "2/3"], ["Ir", "3a", 0.8687, 0, "2/3"], ["Ir", "3b", 0.4882, 0, "1/6"], ["P", "6c", 0.1194, 0.7797, 0.0433]], "relaxed_in": "r²SCAN", "starting_structure": "a calculated one from the Materials Project"}, "ground_state": {"method": "r²SCAN", "program": "dft", "energy_above_hull_meV_per_atom": 0, "band_gap_eV": 0.29, "band_gap_with_spin_orbit_eV": 0.17, "magnetic_order": "antiferromagnetic"}, "notes_on_the_results": {"notes": ["With 1% less and more volume (steps of 0.01 in ln V), and the shape and atoms relaxed, in the same magnetic order, the pressure changes by +1.53 and −1.46 GPa, which is a bulk modulus of 149 GPa. Each 1% of volume changes a by 0.37% and c by 0.27%.", "The r²SCAN gap changes by +4 meV when squeezed and by −6 meV when stretched, so dE/d ln V is −0.51 eV and dE/dP is 3.4 meV per GPa.", "The least direct gap changes by +6 meV when squeezed and by −6 meV when stretched, so its dE/d ln V is −0.60 eV and its dE/dP is 4.0 meV per GPa.", "The integral of the spin density's size, which is 1.41 μB per atom, changes by 0.00% when squeezed and by 0.00% when stretched, so d ln m/d ln V is 0.00.", "A slope of under 1 eV in the volume is within the method's error, so even its sign is unsure.", "Spin–orbit coupling may invert the bands, and these values, which leave it out, could then be far off."]}, "run_times": {"this_property": ["r²SCAN relaxation in a fixed cell, 9 runs (30 atoms, 72 k-points, spin-polarised): from 2.3 min (2 steps) to 5.1 min (4 steps) on 16 vCPUs (AMD EPYC), summing to 33 min.", "r²SCAN single point with band energies, 3 runs (30 atoms, 72 k-points, bands at 93 k-points, spin-polarised): 3.8 to 4.2 min each on 16 vCPUs (AMD EPYC), summing to 12 min.", "Together these used 12 vCPU-hours."]}}